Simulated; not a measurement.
{"formula": "Ag2P3", "space_group": "C2/m", "property": "point defect", "of": {"defect": "P vacancy", "site": ["P", "8j", 0.1698, 0.3814, 0.6846]}, "method": {"name": "HSE06 supercell at one k-point, with the atoms held where r²SCAN left them after a search in PBEsol, and corrected for its size", "program": "VASP 6.6.1, with our DFT code for the band gap and the permittivities, and pydefect 0.10.1 for the correction", "known_error": "This sort of defect wasn't checked systematically, but donors' levels deeper than 0.1 eV were 0.3 eV from measured ones on average, and anion vacancies' 0.5 eV."}, "notes": ["Only the nearest neighbours are listed, so longer bonds may be left out."], "values": {"host_band_gap_eV": 1.02, "stable_charges": [1, -1], "transition_levels": [{"charges": "+1/-1", "above_valence_band_eV": 0.7, "below_conduction_band_eV": 0.32}]}, "structure": {"cell": {"a": 5.984, "b": 14.839, "c": 4.681, "beta": 109.64}, "sites": [["Ag", "4e", 0.25, 0.25, 0], ["Ag", "4h", 0, 0.1007, 0.5], ["P", "4i", 0.32, 0, 0.0256], ["P", "8j", 0.1698, 0.3814, 0.6846]], "relaxed_in": "r²SCAN", "starting_structure": "a calculated one, made by putting other elements into a structure from the Materials Project or the Crystallography Open Database and relaxing it with the learned potential PET-OMat"}, "ground_state": {"method": "r²SCAN", "program": "our DFT code", "energy_above_hull_meV_per_atom": 14, "magnetic_order": "none"}, "notes_on_the_results": {"notes": ["Charges from +3 to −1 were calculated, in a supercell of 50 atoms whose images lie 9.8 Å apart. There, at one mean-value k-point, away from Γ, VASP relaxed 15 defect structures with PBEsol, and then, with r²SCAN, the best at each charge that the defect held. A relaxation stops, often at its first step in the second functional, once it is predicted to gain under 4 meV more in the first or 8 meV in the second, and that gain is counted. One that runs out of steps may have up to 50 meV left. The size correction (after Kumagai and Oba) uses a static permittivity of 13.4 to 17.9 by axis. Of two sites it is on the one that is lowest at a charge of +1, by 0.04 eV in PBEsol. Its other charges were started only there, and on another site its levels may differ.", "VASP then ran HSE06 on three of the defect's structures and on the perfect cell, with the atoms held. Those are the states that were stable in r²SCAN or might become so, and the hybrid hasn't tested any other charge. The valence-band top is the perfect cell's highest level, moved by r²SCAN's step from its k-point to the true top, and the gap of 1.0 eV is HSE06's by our DFT code.", "As the Fermi level rises through the gap, the defect's charge goes from +1 to −1. (+1/−1) lies 0.70 eV above the valence-band top and 0.32 eV below the conduction-band bottom. It takes more than one electron at once (negative U), and there the charge 0 lies 0.13 eV higher.", "Counting from the valence-band top, the study from r²SCAN's energies, in the same gap, has (+1/−1) at 0.68 eV.", "At a charge of +1, one P atom nearby moves 1.0 Å, to lie between two empty sites, and then has 2 P at 2.29 Å and 3 Ag at 2.70 to 2.78 Å. At a charge of −1, its 2 nearest P (at first 2.18 to 2.21 Å away) move by up to 0.1 Å outwards and 0.4 Å inwards, and its 2 nearest Ag (at first 2.39 to 2.42 Å away) move about 0.4 Å inwards.", "The remaining notes are on the crystal's structure and ground state.", "At its size, the gap in r²SCAN is typically 20 to 40% too narrow, by our tests, and can be under half the real one."]}, "run_times": {"this_property": ["Our DFT code, r²SCAN single point (10 atoms, 48 k-points): 8 s on 4 vCPUs (Intel Xeon Platinum 8488C).", "Our DFT code, HSE06 single point with band energies (10 atoms, 81 k-points, bands at 8 k-points): 2.7 min on 16 vCPUs (Intel Xeon).", "Our DFT code, r²SCAN single point with band energies (10 atoms, 108 k-points, bands at 4 k-points): 3 s on one H100 GPU.", "Our DFT code, r²SCAN DFPT Γ-point phonons, permittivity and Born charges with their ground state (10 atoms, 135 k-points, further k-points of its own for the field's response): 67 s on 16 vCPUs (AMD EPYC).", "pydefect, finite-size charge corrections, 16 runs: 2 to 3 s each on 4 vCPUs, summing to 40 s.", "Its runs, timed or not, include those on the perfect crystal, and the semilocal search for the defect's structures."]}}